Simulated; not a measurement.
{"formula": "La3CoAg2", "space_group": "Cmmm", "property": "electric field gradients and quadrupole couplings", "method": {"name": "r²SCAN", "program": "dft", "known_error": "In our tests on 74 crystals, 83 quadrupole couplings of various elements lay typically 10% from the measured ones, and within 25% four times in five, though small ones can be far off."}, "notes": ["The gradients are for atoms at rest. Vzz is the tensor's principal value of largest size. A coupling is the size of eQVzz/h, for the isotope's tabulated quadrupole moment Q (Stone, IAEA, INDC(NDS)-0833, 2021). A site's number counts its element's sites in the structure's order.", "The remaining notes are on the crystal's structure and ground state.", "r²SCAN puts the magnetic metals Cr, Fe and Co too low in energy beside many of their compounds, so one that has been made can seem unstable, most of all where that element is among its competing phases."], "caution": "Some of these results are doubtful; see the notes after them.", "structure": {"cell": {"a": 5.164, "b": 16.027, "c": 3.864}, "sites": [["La", "2a", 0, 0, 0], ["La", "4j", 0, 0.3648, 0.5], ["Co", "2b", 0.5, 0, 0], ["Ag", "4i", 0, 0.2047, 0]], "relaxed_in": "r²SCAN", "starting_structure": "a calculated one from the Alexandria database"}, "values": {"sites": {"La1": {"Vzz_1e21_V_per_m2": -10.9, "asymmetry": 0.19, "isotope": "139La", "quadrupole_coupling_size_MHz": 54.4, "highest_NQR_line_MHz": 11.6}, "La2": {"Vzz_1e21_V_per_m2": -2.77, "asymmetry": 0.41, "isotope": "139La", "quadrupole_coupling_size_MHz": 13.8, "highest_NQR_line_MHz": 2.91}, "Co": {"Vzz_1e21_V_per_m2": 4.54, "asymmetry": 0.7, "Vzz_axis": "along a (towards a neighbouring La)", "isotope": "59Co", "quadrupole_coupling_size_MHz": 46.1, "highest_NQR_line_MHz": 9.37}, "Ag": {"Vzz_1e21_V_per_m2": -8.76, "asymmetry": 0.04}}}, "ground_state": {"method": "r²SCAN", "program": "dft", "energy_above_hull_meV_per_atom": 66, "magnetic_order": "none"}, "notes_on_the_results": {"notes": ["By Löwdin's projections, Co's d orbitals hold 8.00 electrons, and dxy + dx²−y² − (dxz + dyz)/2 − dz² is +0.03, with z along the axis of Vzz. These counts move charge from anions to cations, so they compare only between sites with like neighbours, and to about 0.03 electron. A positive imbalance makes Vzz more positive, but uneven p orbitals, which aren't counted, often outweigh it.", "At La1, La2 and Ag, a coarser mesh of k-points may change the gradient by up to a quarter, or by 0.04 × 10²¹ V/m² where it is small."]}, "run_times": {"this_property": ["r²SCAN single point with electric field gradients (6 atoms, 2,560 k-points): 24 s on 16 vCPUs (AMD EPYC).", "r²SCAN single point with electric field gradients (6 atoms, 1,188 k-points): 36 s on 4 vCPUs (AMD EPYC).", "r²SCAN single point (6 atoms, 560 k-points): 32 s on 4 vCPUs (AMD EPYC).", "Together these used 11 vCPU-minutes."]}}